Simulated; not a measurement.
{"formula": "MgHg2S3", "space_group": "Imm2", "property": "point defect", "of": {"defect": "S vacancy", "site": ["S", "4d", 0, 0.161, 0.2455]}, "method": {"name": "DD-RSH-CAM supercell at one k-point, with the atoms held where r²SCAN+rVV10 left them after a search in PBEsol, and corrected for its size", "program": "VASP 6.6.1, with our DFT code for the band gap and the permittivities, and pydefect 0.10.1 for the correction", "known_error": "Seven anion vacancies' levels were 0.2 eV from measured ones on average."}, "notes": ["Charges from +2 to −2 were calculated, in a supercell of 48 atoms whose images lie 10.1 Å apart. There, at one mean-value k-point, away from Γ, VASP relaxed 14 defect structures with PBEsol, and then, with r²SCAN+rVV10, the best at each charge that the defect held. A relaxation stops, often at its first step in the second functional, once it is predicted to gain under 4 meV more in the first or 8 meV in the second, and that gain is counted. One that runs out of steps may have up to 50 meV left. The size correction (after Kumagai and Oba) uses a static permittivity of 13.0 to 15.6 by axis. Of two sites it is on the one that is lowest at a charge of +2, by 0.43 eV in PBEsol. Its other charges were started only there, and on another site its levels may differ.", "The remaining notes are on the crystal's structure and ground state.", "Without spin–orbit coupling, a narrow gap in r²SCAN+rVV10 of a compound of Sb, Te, Hg or Tl can be too wide as well as too narrow."], "caution": "Some of these results are doubtful; see the notes after them.", "structure": {"cell": {"a": 4.125, "b": 12.313, "c": 5.781}, "sites": [["Mg", "2a", 0, 0, 0], ["Hg", "4d", 0, 0.3348, 0.0057], ["S", "2b", 0, 0.5, 0.2739], ["S", "4d", 0, 0.161, 0.2455]], "relaxed_in": "r²SCAN+rVV10", "starting_structure": "a calculated one from the Alexandria database"}, "values": {"host_band_gap_eV": 1.96, "stable_charges": [2, 0], "transition_levels": [{"charges": "+2/0", "above_valence_band_eV": 1.49, "below_conduction_band_eV": 0.47}]}, "ground_state": {"method": "r²SCAN+rVV10", "program": "our DFT code", "energy_above_hull_meV_per_atom": 54, "magnetic_order": "none"}, "notes_on_the_results": {"notes": ["VASP then ran DD-RSH-CAM on five of the defect's structures and on the perfect cell, with the atoms held. Those are the states that were stable in r²SCAN or might become so, and the hybrid hasn't tested any other charge. The valence-band top is the perfect cell's highest level, moved by r²SCAN's step from its k-point to the true top, and the gap of 2.0 eV is DD-RSH-CAM's by our DFT code. These values leave out spin–orbit coupling, which narrows the ground state's gap by 0.02 eV. DD-RSH-CAM's share of exact exchange falls from 100% at short range to 15% at long range, which is the inverse of the crystal's electronic permittivity, and is half way between at 0.4 Å.", "As the Fermi level rises through the gap, the defect's charge goes from +2 to 0. (+2/0) lies 1.49 eV above the valence-band top and 0.47 eV below the conduction-band bottom. It takes more than one electron at once (negative U), and there the charge +1 lies 0.43 eV higher by a hydrogen-like estimate. No negative state was found to be stable in the gap (though the crossing (0/−1) lies only 0.39 eV inside the conduction band).", "Counting from the valence-band top, the study from r²SCAN+rVV10's energies, in HSE06's gap of 1.5 eV, has (+2/0) at 0.91 eV. That puts (+2/0) 0.63 eV below HSE06's conduction-band bottom.", "At a charge of +2, its nearest Mg (at first 2.44 Å away) moves about 0.6 Å outwards, and its 3 nearest Hg (at first 2.55 Å away) move about 0.6 Å outwards. At a charge of 0, its nearest Mg (at first 2.44 Å away) moves about 0.4 Å outwards, and its 3 nearest Hg (at first 2.55 Å away) move about 0.65 Å inwards.", "Another form of this crystal is 1 meV per atom lower, so this one may be unstable to a distortion that this supercell can't hold."]}, "run_times": {"this_property": ["Our DFT code, r²SCAN DFPT permittivity and Born charges with their ground state (6 atoms, 144 k-points, 972-point k-mesh for the density and further k-points of its own for the field's response): 2.5 min on 4 vCPUs (Intel Xeon 6975P-C).", "Our DFT code, RPA@r²SCAN dielectric matrix at one q-point with its ground state (6 atoms, 9 k-points, 1,318 empty bands, 150 eV screening cutoff): 16 s on 16 vCPUs (AMD EPYC).", "Our DFT code, DD-RSH-CAM single point (6 atoms, 135 k-points): 29 s on 16 vCPUs (AMD EPYC).", "Our DFT code, r²SCAN single point, 2 runs (6 atoms): 4 s (64 k-points) and 12 s (243 k-points) on 4 vCPUs (Intel Xeon 6975P-C).", "Our DFT code, r²SCAN single point with band energies (6 atoms, 144 k-points, bands at 162 k-points): 7 s on 16 vCPUs (AMD EPYC).", "Our DFT code, r²SCAN single point with band energies (6 atoms, 144 k-points, bands at 4 k-points): 7 s on 4 vCPUs (Intel Xeon Platinum 8488C).", "Our DFT code, HSE06 single point (6 atoms, 135 k-points): 48 s on 16 vCPUs (AMD EPYC).", "Our DFT code, r²SCAN single point with band energies (6 atoms, 135 k-points, bands at 4 k-points): 10 s on 4 vCPUs (AMD EPYC).", "Our DFT code, r²SCAN DFPT Γ-point phonons, permittivity and Born charges with their ground state (6 atoms, 144 k-points, 972-point k-mesh for the density and further k-points of its own for the field's response): 58 s on 16 vCPUs (AMD EPYC).", "pydefect, finite-size charge corrections, 20 runs: 2 to 3 s each on 4 vCPUs, summing to 50 s.", "Its runs, timed or not, include those on the perfect crystal, and the semilocal search for the defect's structures."]}}